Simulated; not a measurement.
{"formula": "La2MnRh3P4", "space_group": "P-4m2", "property": "magnetic ground state among collinear orders", "method": {"name": "r²SCAN", "program": "dft", "known_error": "On metals of V to Ni other than oxides and halides in our tests, it told rightly whether a magnet has a net moment or is an antiferromagnet in 82 of 96, made strong magnets' net moments 14% too large on average, and gave moments to 13 of 22 that have no magnetic order. Its competing phases and elements may have used any of our builds. Put on one zero, their energies agreed within 0.13 meV per atom in nine of ten, but about one magnetic run in fifty ended in another state."}, "notes": ["The moments are spins alone, and a site's is that within a sphere whose radius is about 0.4 of its atom's shortest bond.", "A label such as Rh2 counts that element's sites, in the structure's order.", "Plain r²SCAN's moments in the antiferromagnetic metals that we tested were about right where the measured ones are large, but 1 to 2 μB too high where those are about 2 μB or less. Plain r²SCAN also gives moments, small or large, to many metals that have no magnetic order."], "caution": "Some of these results are doubtful; see the notes after them.", "values": {"magnetic_order": "antiferromagnetic", "kind_of_order_is_decided_in_this_method": true, "net_moment_μB_per_formula_unit": 0.0, "site_moments_μB": {"Mn": [3.63, -3.63], "Rh2": [0.04, -0.04, 0.0], "P3": [0.06, -0.06, 0.0]}, "list_of_orders": [{"order": "the ground state's order (spins opposed in 3/4 of the Mn–Mn pairs at 4.22 Å and none at 9.69 Å)", "energy_meV_per_magnetic_atom": -47}, {"order": "spins opposed in all of the Mn–Mn pairs at 4.22 Å and none at 9.69 Å", "energy_meV_per_magnetic_atom": -37}, {"order": "spins opposed in all of the Mn–Mn pairs at 4.22 Å and half at 9.69 Å", "energy_meV_per_magnetic_atom": -37}, {"order": "spins opposed in all of the Mn–Mn pairs at 4.22 Å and all at 9.69 Å", "energy_meV_per_magnetic_atom": -35}, {"order": "parallel spins", "energy_meV_per_magnetic_atom": 0}]}, "structure": {"cell": {"a": 4.216, "c": 9.711}, "sites": [["La", "2g", 0, 0.5, 0.2606], ["Mn", "1a", 0, 0, 0], ["Rh", "1b", 0.5, 0.5, 0], ["Rh", "2g", 0, 0.5, 0.6072], ["P", "1c", 0.5, 0.5, 0.5], ["P", "1d", 0, 0, 0.5], ["P", "2g", 0, 0.5, 0.8625]], "relaxed_in": "r²SCAN", "starting_structure": "a calculated one from the Alexandria database"}, "ground_state": {"method": "r²SCAN", "program": "dft", "energy_above_hull_meV_per_atom": 18}, "notes_on_the_results": {"notes": ["By their coarse meshes of k-points, the list's energies can be several meV off.", "Spins are opposed in 3/4 of the Mn–Mn pairs at 4.22 Å and in half at 5.96 Å. The spins form (210) layers 1.9 Å apart, two up and two down.", "This is the lowest state found from eight collinear starts. The list's distances and energies, per Mn, are from rougher runs with fewer k-points, on the structure relaxed from parallel spins. With the two compared states relaxed and with the full k-points, this state lies 48 meV per Mn below parallel spins. The list leaves out further states, from −31 up.", "By our own fit to the orders' energies, the couplings compete. So a non-collinear order, which this search leaves out, may be lower.", "In its magnetic order, a distortion shifts atoms by up to 0.02 Å, which is averaged out in the structure that is given."]}}